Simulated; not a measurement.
{"formula": "Fe2Ni5Rh4", "space_group": "C2/m", "property": "electric field gradients and quadrupole couplings", "method": {"name": "r²SCAN", "program": "our DFT code", "known_error": "In our tests on 74 crystals, none a known magnet or with a U, 83 quadrupole couplings lay typically 10% from the measured ones, but small ones can be far off, and in four salts with nearly degenerate d orbitals Fe's Mössbauer splittings were mostly 1.6 to 3 times too large."}, "notes": ["The gradients are for atoms at rest. Vzz is the tensor's principal value of largest size. A coupling is the size of eQVzz/h, for the isotope's tabulated quadrupole moment Q (Stone, IAEA, INDC(NDS)-0833, 2021). A site's number counts its element's sites in the structure's order.", "The gradients are those of the magnetic state, whose order, uneven filling of the orbitals or slight distortion can give a site a gradient or an asymmetry that the structure's symmetry forbids. Where it makes a site's atoms differ, the largest is given. An NQR line leaves out the hyperfine field of that order, which would split it.", "The remaining notes are on the crystal's structure and ground state.", "r²SCAN puts the magnetic metals Cr, Fe and Co too low in energy beside many of their compounds, so one that has been made can seem unstable, most of all where that element is among its competing phases.", "r²SCAN can give a metal moments that are too large, or that the real one lacks, and can choose the wrong order."], "caution": "Some of these results are doubtful; see the notes after them.", "structure": {"cell": {"a": 13.235, "b": 3.64, "c": 5.767, "beta": 104.73}, "sites": [["Fe", "4i", 0.0967, 0, 0.4515], ["Ni", "2a", 0, 0, 0], ["Ni", "4i", 0.2708, 0, 0.3667], ["Ni", "4i", 0.3609, 0, 0.8082], ["Rh", "4i", 0.1821, 0, 0.9091], ["Rh", "4i", 0.4582, 0, 0.2676]], "relaxed_in": "r²SCAN", "starting_structure": "a calculated one from the Alexandria database"}, "values": {"sites": {"Fe": {"Vzz_1e21_V_per_m2": -0.43, "asymmetry": 0.97}, "Ni1": {"Vzz_1e21_V_per_m2": -3.7, "asymmetry": 0.01, "Vzz_axis": "at 46° to its shortest bond (to Rh)", "isotope": "61Ni", "quadrupole_coupling_size_MHz": 14.5, "highest_NQR_line_MHz": 7.25}, "Ni2": {"Vzz_1e21_V_per_m2": -0.8, "asymmetry": 0.72, "Vzz_axis": "at 50° to its shortest bond (to Fe)", "isotope": "61Ni", "quadrupole_coupling_size_MHz": 3.13, "highest_NQR_line_MHz": 1.7}, "Ni3": {"Vzz_1e21_V_per_m2": -2.78, "asymmetry": 0.12, "Vzz_axis": "at 47° to its shortest bond (to Fe)", "isotope": "61Ni", "quadrupole_coupling_size_MHz": 10.9, "highest_NQR_line_MHz": 5.45}, "Rh1": {"Vzz_1e21_V_per_m2": -0.79, "asymmetry": 0.26}, "Rh2": {"Vzz_1e21_V_per_m2": -0.95, "asymmetry": 0.86}}}, "ground_state": {"method": "r²SCAN", "program": "our DFT code", "energy_above_hull_meV_per_atom": 57, "magnetic_order": "ferromagnetic"}, "notes_on_the_results": {"notes": ["By Löwdin's projections, Ni1's d orbitals hold 8.73 electrons, and dxy + dx²−y² − (dxz + dyz)/2 − dz² is −0.07, with z along the axis of Vzz; Ni2's d orbitals hold 8.78 electrons, and dxy + dx²−y² − (dxz + dyz)/2 − dz² is −0.05, with z along the axis of Vzz; Ni3's d orbitals hold 8.75 electrons, and dxy + dx²−y² − (dxz + dyz)/2 − dz² is −0.05, with z along the axis of Vzz. These counts move charge from anions to cations, so they compare only between sites with like neighbours, and to about 0.03 electron. A positive imbalance makes Vzz more positive, but uneven p orbitals, which aren't counted, often outweigh it.", "The gradient at Ni1, Ni2 and Ni3 is less sure than the known error says. In our repeats of gradients over 0.3 × 10²¹ V/m² that passed our other checks, our DFT code's and VASP's sizes differed by over a quarter at 17 of 48 sites of Ni and 12 of 44 of Ir, against 4% of all others.", "At Fe, Rh1 and Rh2, a coarser mesh of k-points may change the gradient by up to a quarter, or by 0.04 × 10²¹ V/m² where it is small.", "Where the asymmetry is near 1, Vzz's sign and axis say little.", "The remaining notes are on the crystal's structure and ground state.", "The ground state leaves out spin–orbit coupling, which is strong on Rh, and can change or remove the moments, and with them the order and any gap."]}, "run_times": {"this_property": ["Our DFT code, r²SCAN single point with electric field gradients, 2 runs (11 atoms, spin-polarised): 2.3 min (756 k-points) and 4.7 min (1,440 k-points) on 16 vCPUs (Intel Xeon).", "Our DFT code, r²SCAN single point (11 atoms, 756 k-points, spin-polarised): 2.6 min on 16 vCPUs (Intel Xeon).", "Together these used 2.6 vCPU-hours."]}}